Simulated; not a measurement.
{"formula": "Ba2Cd2P3", "space_group": "C2/m", "property": "effective masses", "method": {"name": "r²SCAN+rVV10 without spin–orbit coupling or phonons, as the bare bands' conductivity masses, averaged over each edge's carriers at 300 K", "program": "The DFT code and BoltzTraP2 26.3.1"}, "notes": ["A carrier's mass is the harmonic mean over directions.", "The distance to the next band is the least at one k-point, among the states within 0.1 eV of the edge.", "Coordinates of k are in the reciprocal axes of the conventional cell."], "caution": "Some of these results are doubtful; see the notes after them.", "values": {"electron_mass_mₑ": 0.44, "electron_masses_by_direction_mₑ": {"along b": 0.29, "at 15° from the normal to the ab plane": 0.33, "at 15° from a": 2.9}, "electron_density_of_states_mass_mₑ": 0.59, "effective_density_of_conduction_states_at_300_K_per_cm3": 1.1e+19, "conduction_bottom_at": "zone-boundary point k = (1, 0, 0)", "distance_to_the_next_conduction_band_eV": 0.16, "hole_mass_mₑ": 0.51, "hole_masses_by_direction_mₑ": {"along b": 0.24, "at 3° from the normal to the ab plane": 0.61, "at 3° from a": 11}, "hole_density_of_states_mass_mₑ": 1.2, "effective_density_of_valence_states_at_300_K_per_cm3": 3.4e+19, "valence_top_at": "zone-boundary point k = (1, 0, 0)", "distance_to_the_next_valence_band_eV": 0.48}, "structure": {"cell": {"a": 16.911, "b": 4.439, "c": 12.427, "beta": 126.87}, "sites": [["Ba", "4i", 0.1103, 0, 0.4549], ["Ba", "4i", 0.2284, 0, 0.829], ["Cd", "4i", 0.0911, 0, 0.1511], ["Cd", "4i", 0.4585, 0, 0.1835], ["P", "4i", 0.1149, 0, 0.9602], ["P", "4i", 0.3507, 0, 0.7043], ["P", "4i", 0.4345, 0, 0.3906]], "relaxed_in": "r²SCAN+rVV10", "starting_structure": "a calculated one, made by putting other elements into a structure from the Materials Project or the Crystallography Open Database and relaxing it with the learned potential PET-OMat"}, "ground_state": {"method": "r²SCAN+rVV10", "program": "dft", "energy_above_hull_meV_per_atom": 0, "magnetic_order": "none"}, "notes_on_the_results": {"notes": ["The gap of these bands, 0.48 eV, is well under HSE06's with spin–orbit coupling, 0.88, so a light band's mass is probably too light.", "The remaining notes are on the crystal's structure and ground state.", "In r²SCAN+rVV10, a gap as narrow as this crystal's is often half the real one, or less."], "on_the_method": {"known_error": "These bands' gap is far from HSE06's, which our tests don't cover, and a light band's mass can then be off by a factor of two or more."}}, "run_times": {"this_property": ["r²SCAN+rVV10 single point with band energies, 7 runs (14 atoms, 81 k-points): from 12 s (bands at 1 k-point) to 37 s (bands at 320 k-points) on 16 vCPUs (Intel Xeon), summing to 3.0 min.", "BoltzTraP2, band interpolation and Boltzmann transport (14 atoms, 3 bands, 664 irreducible k-points): 17 s on 4 vCPUs (AMD EPYC).", "Together these used 48 vCPU-minutes."]}}